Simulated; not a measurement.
{"formula": "HfMn6GaGe5", "space_group": "P6mm", "property": "orbital make-up of the electronic states", "method": {"name": "r²SCAN, with Löwdin's projections of the states", "program": "our DFT code", "known_error": "In our tests on 61 crystals, our DFT code and VASP agreed within 0.05 eV on a centre and 1 point on a share nine times in ten, but another choice of orbitals often changes a share by 10 to 60% of itself, and typically moves a centre by 0.1 eV, or by 0.3 for an early metal's d and 0.7 for a metal's p."}, "notes": ["Our DFT code projects the states on free atoms' orbitals, made orthogonal by Löwdin's method, and our own script averages over energy, so counts and shares are approximate.", "A shell's centre is the mean energy of the middle 80% of its filled states, over all its element's atoms, and its marks are the means around their 10% and 90% points. Its count includes its share of the bonds, so a formally empty shell has one too.", "Energies are from the Fermi level, and states are counted down to −12 eV, or −17 for Hf 5d, Ga 4s, Ga 4p, Ge 4s and Ge 4p. A shell may have gaps between its marks, so its centre is a mean and needn't be a level. Weight in a distant band can pull a mark far out, and the centre too.", "Densities of states are of both spins, and are converged to about 5%, except beside narrow peaks and in dips. Those at the Fermi level are averaged over about 0.1 eV, so beside a steep edge they take in its tail.", "The rest of the states lies in shells that aren't named, such as most elements' outer s, or in no orbital, as between the atoms. Most metals' empty p shells aren't projected on, so their neighbours' counts and shares take in part of that weight.", "These states are calculated without spin–orbit coupling, which would split Hf 5d.", "The remaining notes are on the crystal's structure and ground state.", "r²SCAN can give a metal moments that are too large, or that the real one lacks, and can choose the wrong order."], "values": {"filled_shells": {"Hf 5d": {"electrons_per_atom": 3.2, "centre_eV": -2.68, "lower_mark_eV": -7.7, "upper_mark_eV": -0.6}, "Mn 3d": {"electrons_per_atom": 5.9, "centre_eV": -2.07, "lower_mark_eV": -4.4, "upper_mark_eV": -0.7}, "Ga 4s": {"electrons_per_atom": 1.2, "centre_eV": -6.37, "lower_mark_eV": -9.0, "upper_mark_eV": -2.4}, "Ga 4p": {"electrons_per_atom": 2.4, "centre_eV": -3.17, "lower_mark_eV": -9.1, "upper_mark_eV": -0.6}, "Ge 4s": {"electrons_per_atom": 1.4, "centre_eV": -9.07, "lower_mark_eV": -11.5, "upper_mark_eV": -4.1}, "Ge 4p": {"electrons_per_atom": 3.0, "centre_eV": -3.74, "lower_mark_eV": -7.6, "upper_mark_eV": -1.1}}, "states_at_the_fermi_level_per_eV_per_atom": 0.31, "mean_states_per_eV_per_atom_in_ranges_from_the_fermi_level": {"−1.5 to 0 eV": 0.95, "−0.3 to 0 eV": 0.41, "0 to 0.3 eV": 0.25, "0 to 1.5 eV": 0.5}, "shares_at_the_fermi_level_percent": {"Mn 3d": 65, "Ge 4p": 14, "Hf 5d": 10, "Ga 4p": 4, "Ge 4s": 1, "the rest": 5}, "states_at_the_fermi_level_per_eV_per_atom_of_its_element": {"Hf 5d": 0.4, "Mn 3d": 0.44, "Ga 4s": 0.018, "Ga 4p": 0.17, "Ge 4s": 0.008, "Ge 4p": 0.12}}, "structure": {"cell": {"a": 5.118, "c": 8.096}, "sites": [["Hf", "1a", 0, 0, 0], ["Mn", "3c", 0.5, 0, 0.2409], ["Mn", "3c", 0.5, 0, 0.7448], ["Ga", "1a", 0, 0, 0.3407], ["Ge", "1a", 0, 0, 0.6602], ["Ge", "2b", "1/3", "2/3", 0.4907], ["Ge", "2b", "1/3", "2/3", 0.9936]], "relaxed_in": "r²SCAN", "starting_structure": "a calculated one, made by putting other elements into a structure from the Materials Project or the Crystallography Open Database and relaxing it with the learned potential PET-OMat"}, "ground_state": {"method": "r²SCAN", "program": "our DFT code", "energy_above_hull_meV_per_atom": 30, "magnetic_order": "antiferromagnetic"}, "notes_on_the_results": {"notes": ["Within 1.5 eV of the Fermi level the density of states, per eV and atom and averaged over about 0.1 eV, is highest (1.38) at −1.30 eV. Within 1.5 eV of the Fermi level it is lowest (0.24) at +0.20 eV."]}, "run_times": {"this_property": ["Our DFT code, r²SCAN single point with density of states (26 atoms, 192 k-points, 900-point k-mesh for the density of states, spin-polarised): 3.3 min on 16 vCPUs (AMD EPYC)."]}}